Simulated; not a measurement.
{"material": "amorphous La₀.₇Mg₀.₃O₁.₃₅ on 4H-SiC", "family": "amorphous insulators on GaN and silicon carbide", "design": {"channel": "4H-SiC", "host": "La", "guest": "Mg", "share": 0.3, "nitrogen": 0}, "what": "one cell of amorphous La₀.₇Mg₀.₃O₁.₃₅", "formula": "La30Mg13O58", "method": "Quenched from the melt with the learned potential PET-MAD, which also gave the vibrations, and relaxed with its cell in r²SCAN (our DFT code). The gap with vibrations is from one snapshot, so its difference from the gap at rest is noisy. A gap is at Γ. It passes over one filled level for every 20 anions, and up to as many empty ones that are spread over fewer than ten atoms. The optical permittivity is from r²SCAN in VASP.", "check_against_measurements": {"summary": "Barriers for holes were compared with 18 photoemission values from three groups, mostly of simple oxides on GaN. A change of insulator within one group's values was 0.63 eV off, against 1.03 eV for predicting no change, but among the metal oxides alone it was hardly better than predicting no change. Barriers for electrons failed the same check (1.6 eV off, no better than no change), and oxynitrides, the interface's own dipole and the other properties are unchecked.", "properties": {"barrier for holes": {"bar": "missed, with an error in a change of 0.63 eV, where 0.5 was allowed and predicting no change gives 1.03", "least_change_taken_as_resolved": "0.65 eV"}}, "failed": {"barrier for electrons": "an error in a change of 1.63 eV, against a bar of 0.50 and 1.60 for predicting no change"}}, "known_limit": "Against 12 measured cases on GaN and SiC, ten of this method's conduction edges were within about 0.8 eV, as often high as low. MgO's was about 3 eV too low, and that of an oxide of Al and Ti 1.5 eV too high. So a change in the barrier for electrons between insulators was no better than predicting none.", "caveats": ["By our own rule, a cell is partly crystallised if its cations' strongest Bragg peak is over half a perfect crystal's. Glassy ones have 0.15 to 0.4 of it, and some lie between.", "The hybrid's gaps of these glasses can miss those of real films by about 2 eV either way. Silica's is 9.9 eV against a measured 8.9 (Afanas'ev and Stesmans, 2000), and MgO's barriers on GaN are 2.3 eV for holes and 0.1 for electrons, against a measured 1.2 and 2.8 (Supardan and colleagues, 2019)."], "quench_ps": 13.8, "partly_crystallised": false, "density_g_cm3": 5.387, "optical_permittivity_zz": 3.885, "gap_ev": {"r2scan": 3.77, "hse06": 4.737, "dielectric_dependent_pbe0": 5.532, "dielectric_dependent_pbe0_with_vibrations": 5.387}, "cations": {"La": {"anions_around": 6.2, "median_bond_angstrom": 2.449}, "Mg": {"anions_around": 4.077, "median_bond_angstrom": 1.976}}, "largest_force_left_ev_angstrom": 0.021, "structure_from_learned_potential": {"lattice_angstrom": [[11.787, 0.0, 0.0], [0.0, 11.787, 0.0], [0.0, 0.0, 11.787]], "sites_fractional": [["La", 0.3179, 0.8662, 0.65], ["La", 0.5178, 0.8362, 0.4036], ["La", 0.0423, 0.3932, 0.644], ["O", 0.998, 0.8471, 0.9174], ["La", 0.7823, 0.9159, 0.9383], ["O", 0.1927, 0.1382, 0.2874], ["O", 0.3504, 0.6211, 0.1174], ["La", 0.7059, 0.8634, 0.6554], ["O", 0.7992, 0.7662, 0.0926], ["Mg", 0.8085, 0.316, 0.4194], ["O", 0.8465, 0.2335, 0.8578], ["La", 0.5258, 0.7318, 0.1042], ["Mg", 0.7214, 0.3838, 0.6841], ["O", 0.1689, 0.9065, 0.095], ["O", 0.0725, 0.6446, 0.0347], ["La", 0.2159, 0.9407, 0.3418], ["O", 0.8091, 0.5267, 0.7376], ["La", 0.8679, 0.1439, 0.675], ["La", 0.9924, 0.8027, 0.1352], ["La", 0.8804, 0.9674, 0.419], ["Mg", 0.2936, 0.6042, 0.7318], ["Mg", 0.0614, 0.9936, 0.9936], ["O", 0.953, 0.6405, 0.2588], ["O", 0.4191, 0.2787, 0.232], ["O", 0.4129, 0.3745, 0.4834], ["O", 0.4244, 0.1749, 0.6354], ["O", 0.4327, 0.6585, 0.669], ["Mg", 0.5059, 0.0527, 0.7221], ["La", 0.6574, 0.2255, 0.894], ["O", 0.6867, 0.2103, 0.0875], ["Mg", 0.3307, 0.9238, 0.1085], ["La", 0.5533, 0.419, 0.3367], ["La", 0.2544, 0.2151, 0.1153], ["O", 0.8872, 0.4851, 0.0406], ["Mg", 0.0667, 0.2434, 0.332], ["O", 0.851, 0.3425, 0.579], ["La", 0.4471, 0.3592, 0.6905], ["La", 0.597, 0.1344, 0.506], ["O", 0.2489, 0.4563, 0.6722], ["La", 0.9183, 0.6023, 0.8929], ["O", 0.0882, 0.2067, 0.6916], ["O", 0.2067, 0.3938, 0.0425], ["La", 0.012, 0.8552, 0.717], ["O", 0.553, 0.6094, 0.9609], ["O", 0.5246, 0.9393, 0.5975], ["O", 0.74, 0.0162, 0.2743], ["O", 0.6423, 0.7182, 0.5361], ["Mg", 0.2215, 0.4243, 0.8728], ["La", 0.0867, 0.5025, 0.1669], ["O", 0.0527, 0.4436, 0.8436], ["O", 0.2515, 0.0364, 0.5078], ["O", 0.5962, 0.4039, 0.8261], ["Mg", 0.5192, 0.6076, 0.54], ["Mg", 0.7164, 0.8804, 0.1875], ["La", 0.8028, 0.5817, 0.5355], ["O", 0.6615, 0.2507, 0.3612], ["O", 0.1241, 0.1455, 0.9659], ["La", 0.0518, 0.7041, 0.4271], ["La", 0.236, 0.7259, 0.9564], ["O", 0.7521, 0.7502, 0.8238], ["O", 0.9146, 0.1878, 0.3737], ["O", 0.2289, 0.7915, 0.4768], ["O", 0.6146, 0.0288, 0.8479], ["O", 0.3833, 0.9907, 0.8075], ["O", 0.3729, 0.8336, 0.2504], ["O", 0.5803, 0.5173, 0.174], ["O", 0.0218, 0.2964, 0.1759], ["La", 0.3285, 0.2012, 0.4288], ["O", 0.0139, 0.5517, 0.5363], ["La", 0.9893, 0.3049, 0.9677], ["La", 0.4329, 0.4683, 0.0255], ["O", 0.9143, 0.0067, 0.0774], ["La", 0.5493, 0.1147, 0.1957], ["O", 0.6608, 0.223, 0.6818], ["La", 0.2519, 0.1352, 0.8103], ["O", 0.3173, 0.5571, 0.8862], ["O", 0.162, 0.331, 0.4401], ["O", 0.1631, 0.9735, 0.7222], ["La", 0.7736, 0.579, 0.1907], ["O", 0.3985, 0.8328, 0.9919], ["O", 0.4742, 0.0448, 0.3677], ["La", 0.847, 0.1592, 0.1854], ["O", 0.7476, 0.0277, 0.5496], ["O", 0.1959, 0.7355, 0.7534], ["O", 0.6148, 0.482, 0.5933], ["O", 0.3961, 0.0714, 0.0657], ["Mg", 0.4858, 0.9697, 0.9464], ["O", 0.6075, 0.9295, 0.072], ["O", 0.3453, 0.3053, 0.8628], ["La", 0.6131, 0.6052, 0.7871], ["O", 0.1883, 0.5914, 0.3145], ["O", 0.7629, 0.4741, 0.3643], ["La", 0.2625, 0.4986, 0.4736], ["O", 0.8522, 0.968, 0.7626], ["O", 0.433, 0.6159, 0.3976], ["O", 0.0307, 0.878, 0.3213], ["Mg", 0.1247, 0.0774, 0.5973], ["O", 0.6398, 0.7681, 0.2771], ["O", 0.8848, 0.7842, 0.5467], ["Mg", 0.3288, 0.6693, 0.2748], ["O", 0.9847, 0.0119, 0.5696]]}, "structure_after_r2scan": {"lattice_angstrom": [[11.818, 0.35, -0.328], [0.35, 11.842, -0.196], [-0.328, -0.196, 11.942]], "sites_fractional": [["La", 0.3191, 0.8587, 0.6533], ["La", 0.5238, 0.8504, 0.4053], ["La", 0.0551, 0.3888, 0.6306], ["O", 0.0233, 0.8369, 0.9141], ["La", 0.7695, 0.9153, 0.9332], ["O", 0.1972, 0.1291, 0.287], ["O", 0.3559, 0.6286, 0.1128], ["La", 0.7231, 0.8577, 0.6422], ["O", 0.799, 0.7663, 0.0838], ["Mg", 0.8119, 0.3149, 0.4106], ["O", 0.8513, 0.2093, 0.8962], ["La", 0.5191, 0.7411, 0.1067], ["Mg", 0.733, 0.3849, 0.6678], ["O", 0.1624, 0.9023, 0.1141], ["O", 0.0725, 0.6405, 0.0371], ["La", 0.1997, 0.9322, 0.3478], ["O", 0.8011, 0.5193, 0.7441], ["La", 0.8764, 0.1381, 0.6959], ["La", 0.9879, 0.8006, 0.1356], ["La", 0.8788, 0.0058, 0.4088], ["Mg", 0.2946, 0.6048, 0.7312], ["Mg", 0.0617, 0.9861, 0.9982], ["O", 0.9451, 0.6385, 0.2561], ["O", 0.42, 0.2816, 0.2343], ["O", 0.4149, 0.361, 0.4833], ["O", 0.4393, 0.1738, 0.6412], ["O", 0.432, 0.6547, 0.6702], ["Mg", 0.5036, 0.0405, 0.7233], ["La", 0.6569, 0.2316, 0.8934], ["O", 0.6762, 0.2179, 0.0888], ["Mg", 0.3214, 0.9333, 0.1205], ["La", 0.5494, 0.42, 0.3365], ["La", 0.2532, 0.2207, 0.1259], ["O", 0.8901, 0.4873, 0.0355], ["Mg", 0.0697, 0.2431, 0.3228], ["O", 0.86, 0.3406, 0.5708], ["La", 0.4333, 0.3601, 0.6962], ["La", 0.6011, 0.1526, 0.5204], ["O", 0.2505, 0.4657, 0.6539], ["La", 0.9156, 0.603, 0.891], ["O", 0.0851, 0.2054, 0.703], ["O", 0.1965, 0.3892, 0.0371], ["La", 0.0246, 0.8522, 0.7186], ["O", 0.5658, 0.6201, 0.9663], ["O", 0.5296, 0.9311, 0.5989], ["O", 0.7513, 0.0274, 0.2488], ["O", 0.6403, 0.7116, 0.5298], ["Mg", 0.2175, 0.4292, 0.8809], ["La", 0.0814, 0.5039, 0.1666], ["O", 0.052, 0.4483, 0.832], ["O", 0.2516, 0.0354, 0.511], ["O", 0.565, 0.4114, 0.8459], ["Mg", 0.5175, 0.6092, 0.5394], ["Mg", 0.7178, 0.8814, 0.1821], ["La", 0.8024, 0.5744, 0.5312], ["O", 0.6613, 0.2507, 0.3737], ["O", 0.1234, 0.1342, 0.9742], ["La", 0.0375, 0.7046, 0.4289], ["La", 0.2279, 0.7279, 0.9613], ["O", 0.7454, 0.753, 0.8156], ["O", 0.9195, 0.1923, 0.3503], ["O", 0.2089, 0.7925, 0.4884], ["O", 0.6089, 0.0409, 0.8574], ["O", 0.3877, 0.984, 0.8061], ["O", 0.3675, 0.8354, 0.2636], ["O", 0.5814, 0.5138, 0.1744], ["O", 0.0309, 0.2972, 0.1681], ["La", 0.3305, 0.1893, 0.4328], ["O", 0.008, 0.5444, 0.5242], ["La", 0.0005, 0.3109, 0.9604], ["La", 0.4524, 0.474, 0.0164], ["O", 0.9125, 0.9943, 0.0666], ["La", 0.5566, 0.1211, 0.1997], ["O", 0.6869, 0.234, 0.6943], ["La", 0.2498, 0.1278, 0.8291], ["O", 0.3157, 0.5548, 0.8832], ["O", 0.1627, 0.3269, 0.4371], ["O", 0.1676, 0.974, 0.7247], ["La", 0.7689, 0.577, 0.1844], ["O", 0.3833, 0.8429, 0.9989], ["O", 0.4926, 0.0513, 0.3716], ["La", 0.8542, 0.1608, 0.154], ["O", 0.7498, 0.0305, 0.5479], ["O", 0.2014, 0.7402, 0.7543], ["O", 0.6142, 0.4792, 0.5899], ["O", 0.3865, 0.0746, 0.0701], ["Mg", 0.477, 0.9726, 0.9538], ["O", 0.6013, 0.9299, 0.0691], ["O", 0.3304, 0.3023, 0.8489], ["La", 0.6112, 0.6045, 0.789], ["O", 0.1875, 0.6004, 0.3081], ["O", 0.763, 0.4728, 0.3583], ["La", 0.2648, 0.4948, 0.4622], ["O", 0.855, 0.9644, 0.767], ["O", 0.4297, 0.5985, 0.3954], ["O", 0.0129, 0.8782, 0.3238], ["Mg", 0.1264, 0.0756, 0.6028], ["O", 0.6441, 0.7813, 0.2751], ["O", 0.8886, 0.7679, 0.5599], ["Mg", 0.3299, 0.6661, 0.2708], ["O", 0.9849, 0.0159, 0.5713]]}, "run_times": ["r²SCAN and HSE06 on the channel's crystal in our DFT code (8 atoms): 8 s on 16 vCPUs (Intel Xeon).", "melt, quench and vibrations of the glass with PET-MAD, 6 runs (101 atoms): 1,826 to 1,907 s each on 4 vCPUs (AMD EPYC).", "r²SCAN relaxation of the glass in our DFT code, 6 runs (101 atoms): 114 to 884 s each on 16 vCPUs (AMD EPYC, Intel Xeon).", "levels of the glass in our DFT code, once with HSE06 and twice with dielectric-dependent PBE0, 6 runs (101 atoms): 288 to 979 s each on 16 vCPUs (AMD EPYC, Intel Xeon).", "melt and quench of the insulator on the channel with PET-MAD, 10 runs (274 atoms): 724 to 2,111 s each on 16 vCPUs (AMD EPYC, Intel Xeon).", "r²SCAN relaxation of the stack in our DFT code, 10 runs (370 atoms): 243 to 831 s each on 16 vCPUs (AMD EPYC, Intel Xeon)."]}